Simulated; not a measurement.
{"formula": "Pd3Pt4Cu2", "space_group": "C2/m", "property": "plasma frequency and Fermi velocity", "method": {"name": "r²SCAN", "program": "The DFT code and BoltzTraP2 26.3.1", "known_error": "In our tests on 28 metals, its plasma frequencies missed the measured ones by 13% in the median and were mostly too high, most of all in the magnets Fe and FeSn, at 1.7 and 2.6 times the measured."}, "notes": ["BoltzTraP2 interpolated the bands from 9419 irreducible k-points. The sums over the Fermi surface are at 300 K, without spin–orbit coupling. The plasma frequency is Drude's, unscreened. All electrons are taken to have one mean free path λ, which isn't calculated. Correlations that make electrons heavier are left out.", "These are the figures of the magnetic order that is given, and can change much with that order."], "caution": "The crystal's structure or ground state is in some doubt; see the notes after the results.", "structure": {"cell": {"a": 8.666, "b": 3.85, "c": 8.225, "beta": 109.05}, "sites": [["Pd", "2a", 0, 0, 0], ["Pd", "4i", 0.3295, 0, 0.4439], ["Pt", "4i", 0.0047, 0, 0.67], ["Pt", "4i", 0.332, 0, 0.1104], ["Cu", "4i", 0.336, 0, 0.7784]], "relaxed_in": "r²SCAN", "starting_structure": "a calculated one from the Alexandria database"}, "values": {"plasma_frequency_eV": 3.86, "rms_fermi_velocity_1e5_m_per_s": 2.54, "resistivity_times_mean_free_path_1e-16_ohm_m2": 10.7, "lowest_plasma_frequency_eV": 3.3, "highest_plasma_frequency_eV": 4.52, "resistivity_times_mean_free_path_along_best_axis_1e-16_ohm_m2": 8.35, "resistivity_times_mean_free_path_along_worst_axis_1e-16_ohm_m2": 13.5, "spin_polarisation_of_current_percent": 1}, "ground_state": {"method": "r²SCAN", "program": "dft", "energy_above_hull_meV_per_atom": 24, "magnetic_order": "ferromagnetic", "kind_of_order_is_decided_in_this_method": false}, "notes_on_the_results": {"notes": ["The plasma frequency is 4.52 eV at 7° from the normal to the ab plane, 3.65 along b and 3.30 at 7° from a, with a root mean square of 3.86.", "The resistivity times λ is 8.35 × 10⁻¹⁶ Ω m² at 7° from c, 11.6 along b and 13.5 at 7° from the normal to the bc plane, with a harmonic mean of 10.7.", "The mean plasma frequency is 2.75 eV for the majority spin and 2.71 eV for the minority spin, which add in squares. In these sums the two spins have 0.59 and 0.68 states per eV and atom, with root-mean-square velocities of 2.65 and 2.44 × 10⁵ m/s. With one relaxation time, the current's spin polarisation is 1%, in favour of the majority spin.", "The remaining notes are on the crystal's structure and ground state.", "The magnetic order is undecided, since the lowest states are too close to rank with confidence. DFT often gives a metal weak moments that the real one lacks, so this one's may not be real.", "The moments vanish in a run with spin–orbit coupling, so the magnetic order that is given may exist only without it."]}, "run_times": {"this_property": ["r²SCAN single point with band energies, 37 runs (9 atoms, 675 k-points, spin-polarised): from 31 s (bands at 471 k-points) to 59 s (bands at 448 k-points) on 16 vCPUs (AMD EPYC), summing to 25 min.", "BoltzTraP2, band interpolation and Boltzmann transport, 3 runs (9 atoms): from 12 s (17 bands, 164 irreducible k-points) to 26 s (18 bands, 1,214 irreducible k-points) on 4 vCPUs (AMD EPYC), summing to 60 s.", "BoltzTraP2, band interpolation and Boltzmann transport, 2 runs (9 atoms, 18 bands): 52 s (3,494 irreducible k-points) and 4.4 min (9,419 irreducible k-points) on 32 vCPUs.", "Together these used 9.6 vCPU-hours."]}}